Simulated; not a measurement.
{"what": "the Hf 4f and O 1s XPS lines at a defect", "defect": "a vacancy of O", "place": "5.2 Å into the amorphous HfO₂ from interface 2, amorphous HfO₂ over amorphous Al₂O₃", "stack": "amorphous HfO₂ on amorphous Al₂O₃", "series": ["XPS lines: the O vacancy in a stack of amorphous HfO₂ on amorphous Al₂O₃, by its depth at interface 2, amorphous HfO₂ over amorphous Al₂O₃"], "model": "The clean cell has 250 atoms and is 11.0 × 11.0 Å in the plane. It repeats 12 Å of amorphous HfO₂ and 11 Å of amorphous Al₂O₃, with no vacuum. The periodic stack has 12 Å of amorphous HfO₂ and 11 Å of amorphous Al₂O₃, with two abrupt interfaces and no hydrogen. Both glasses were melted and quenched together, with walls to keep their cations from mixing, on the learned potential NEP89, and then annealed on the learned potential PET-MAD, while a restraint kept the layers from polarising along the normal. This one was chosen from 8 that r²SCAN relaxed, by their energies, gaps, built-in fields and odd coordinations. r²SCAN aged it by keeping whichever of 210 local disturbances lowered it, and relaxed its atoms and its period at a fixed area. It is one model of many possible local structures.", "method": "XPS binding energies by ΔSCF in VASP 6.6.1, with plane waves to 420 eV and PAW potentials, in the screened hybrid HSE06, the meta-GGA r²SCAN and the GGA PBEsol, each self-consistent. A binding energy is the total energy with one core electron taken from one atom, less the ground state's, with the atoms held. The valence electrons relax about the hole. The hole is spherical and has no spin, and the other core electrons are frozen, so there are no multiplets, spin–orbit splittings, satellites or widths. The structures were relaxed beforehand in our DFT code's HSE06. The runs have the one k-point (¼, ¼, ¼). The electron leaves the cell, and the hole's periodic images are removed by this study's own solution of Komsa and Pasquarello's model, with the layers' calculated optical permittivities. That leaves a lone hole at its nearest interface, with the thick layer on each side going on for ever, and with any layer of under 8.5 Å between them as it is. No layer has free carriers. The defect has the lowest form that a search found near its site, from starts that were built by rule or proposed by learned potentials. It's named as it was built, and its bonds show what it became. Only a few of the added and near atoms have a hole. Most near ones were picked for a bond to an added atom or for the largest change of their potential in our DFT code, so they aren't typical. Each charge has the spin that a search for lower electronic states found in our DFT code, and keeps it with the hole. Of the charges that stayed at the defect, those given are up to three that HSE06 has lowest as the Fermi level crosses the gap of amorphous HfO₂, with the one at its top, and the neutral one of a bare O vacancy. None under −4 was tried, and those over +4 only for some impurities and added protons. The defect's own images are removed by that model too, with static permittivities, and its cell is lined up with the clean stack at the far atoms. The PAW files are Al_GW, Hf_sv_GW and O. VASP's warning from BRMIX comes once, as a charged cell's run starts from neutral atoms' densities, and is harmless there. Where mixing didn't settle, a run went on by direct minimisation, and any error from FEXCP is that first try's.", "known_errors": "Against measurements, this study's HSE06 values (r²SCAN's at metals) were off on average by 0.32 eV (28.4%) in 55 shifts of atoms at interfaces or defects (with the right sign in 50 of the 51 of 0.3 eV or more), 0.33 eV (12.1%) in 16 shifts between layers (with the right sign in 16 of the 16 of 0.3 eV or more) and 0.42 eV (42% of a typical shift of 1 eV) in 38 lines counted from another element's or from a metal's Fermi level. Our marks are 25% with nine right signs in ten for each of the first two groups, and 0.5 eV for the third. By those, the first misses. Without GeO₂'s values, whose miss led us to change Ge's PAW file, the first group was 0.29 eV (26.6%) off, and the first misses. 49 more measured values have no calculated one. A measured peak's assignment to a bonding is itself often inferred, and some were measured on another shell, as Ga's and Ge's 3d. Of the shifts in the first two groups, O's 12 were 0.50 eV (32.1%) off. As a test of the frozen core, HSE06's shifts between gas molecules were set against all-electron ΔSCF in PySCF: Hf 4f was, on average over 3 shifts, 0.29 eV (21%) too large; O 1s was, on average over 15 shifts, 0.02 eV (1%) off. In r²SCAN, a cell of twice the area moved six shifts in three clean stacks by up to 0.04 eV (4% of a shift of 1 eV), and a 4 × 4 mesh of k-points by up to 0.01. A shift between two layers includes this model's interface dipole. Its error can only be judged from the band offsets, which have the functional's own error too. In our DFT code's HSE06 its barrier for electrons from amorphous HfO₂ into amorphous Al₂O₃, as a mean over its interfaces, is 0.35 eV (126%) under the difference of their measured barriers on Si, and has the opposite sign, so which side's band edge is the higher is probably wrong here. Over this study's defects the size checks average 0.02, 0.03 and 0.07 eV at charges 0, ±1 and ±2 (about 9, 3 and 6% of the initial-state changes), though far-reaching forms have none. At ±3 and ±4, where few have one, the correction for the defect's images averages 0.4 eV (25%). No higher charge has one, so those are the least sure. ", "notes": ["With the defect in charge +2, 6 bonds beyond the defect's own atoms have formed or broken, so the changes include a rearrangement of the stack.", "With the defect in charge −2, 6 bonds beyond the defect's own atoms have formed or broken, so the changes include a rearrangement of the stack.", "An unpaired electron splits the lines of the atoms that it lies on, and the values are of the mean.", "No value is given where the hole moves an electron from one of the defect's orbitals to another, which sudden photoemission need not do. That is so in HSE06, r²SCAN and PBEsol for Hf1 in charge −2."], "conventions": "A shift is positive where the binding energy is higher, and counts from a layer's mean line in the clean stack: Hf 4f and O 1s from that of the amorphous HfO₂ and O 1s from that of the amorphous Al₂O₃. A mean line is that of the layer's regular inner atoms, with their mean initial state and the mean screening of up to three of them. A shift's initial-state part is that of the core's Kohn–Sham level in the ground state, and its final-state part is the rest, which comes from how the hole is screened. Where both layers have an element, each atom's shift counts from the layer in which it lies. No shift between the two layers is given, since this model's interface dipole is probably far from a real stack's. Each binding energy is calculated as a difference from the same line in a gas, and put on an absolute scale by the measured O 1s at 539.9 eV in H₂O (as given in Huang, J. Chem. Theory Comput., 20, 7990, 2024). A shift uses no measured value. The valence edge of amorphous HfO₂ is its bulk's, at the layer's middle in the clean stack, in each functional's own bands, and a crystal's includes spin–orbit coupling. Its distance from this cell's last filled level is our DFT code's, with r²SCAN's for PBEsol. A measurement from the Fermi level is higher by that level's height over the edge. An IAO charge is an atom's charge in our DFT code's intrinsic atomic orbitals, in HSE06, without the hole. Atoms keep their numbers in the clean stack. A depth counts from the plane that divides two layers, which an interface's own atoms can lie on either side of. Interface 1 is amorphous HfO₂ under amorphous Al₂O₃. Interface 2 is amorphous HfO₂ over amorphous Al₂O₃. Added atoms follow the last. A change is an atom's binding energy with the defect, less its own in the clean stack. Places in Å count from the defect's centre, with z across the layers. A size check is what a cell of twice the area, relaxed again, would add to a line's initial-state part, going by the potential at that atom in our DFT code's HSE06. The values don't include it.", "mean_lines_of_the_clean_stack": [{"line": "Hf 4f", "layer": "amorphous HfO₂", "inner_atoms": 21, "of_which_a_hole_counts_in_the_mean": 3, "shift_eV": "the zero", "Hf 4f binding energy from the valence edge of amorphous HfO₂, less that of gaseous HfF₄ from the vacuum, eV": {"HSE06": -11.55, "r²SCAN": -10.76, "PBEsol": -10.48}, "standard_deviation_of_their_initial_state_shifts_in_PBEsol_eV": 0.24, "slope_of_the_layer's_initial_state_shifts_along_z_in_PBEsol_eV_per_nm": 0.04, "part of the line that is screening by the other layers, in the continuum model, eV": 0.04}, {"line": "O 1s", "layer": "amorphous HfO₂", "inner_atoms": 39, "of_which_a_hole_counts_in_the_mean": 3, "shift_eV": "the zero", "O 1s binding energy from the valence edge of amorphous HfO₂, eV": {"HSE06": 527.45, "r²SCAN": 528.19, "PBEsol": 528.61}, "standard_deviation_of_their_initial_state_shifts_in_PBEsol_eV": 0.29, "slope_of_the_layer's_initial_state_shifts_along_z_in_PBEsol_eV_per_nm": 0.04, "part of the line that is screening by the other layers, in the continuum model, eV": 0.04}, {"line": "O 1s", "layer": "amorphous Al₂O₃", "inner_atoms": 39, "of_which_a_hole_counts_in_the_mean": 3, "shift_eV": "the zero", "standard_deviation_of_their_initial_state_shifts_in_PBEsol_eV": 0.45, "slope_of_the_layer's_initial_state_shifts_along_z_in_PBEsol_eV_per_nm": -0.36, "part of the line that is screening by the other layers, in the continuum model, eV": -0.07}], "the_same_atoms_in_the_clean_stack": [{"atom": "Hf7", "place": "3.4 Å into the amorphous HfO₂ from interface 2", "bonds_angstrom": {"O102": 2.042, "O84": 2.045, "O249": 2.05, "O207": 2.144, "O193": 2.181, "O109": 2.247, "O114": 2.613}, "iao_charge": 1.53, "Hf 4f shift, eV": {"HSE06": 0.28, "r²SCAN": 0.27, "PBEsol": 0.23}, "parts_of_PBEsol's_shift_eV": {"initial_state": 0.22, "final_state": 0.01}}, {"atom": "O51", "place": "5.8 Å into the amorphous HfO₂ from interface 1", "bonds_angstrom": {"Hf31": 2.05, "Hf14": 2.116, "Hf36": 2.142}, "bond_angles_degrees": [100, 108, 109], "iao_charge": -0.78, "O 1s shift, eV": {"HSE06": -0.36, "r²SCAN": -0.38, "PBEsol": -0.34}, "parts_of_PBEsol's_shift_eV": {"initial_state": -0.34, "final_state": 0.0}}, {"atom": "Hf1", "place": "3.7 Å into the amorphous HfO₂ from interface 2", "bonds_angstrom": {"O57": 2.014, "O97": 2.034, "O105": 2.057, "O114": 2.168, "O102": 2.23, "O43": 2.334, "O42": 2.412}, "iao_charge": 1.55, "Hf 4f shift, eV": {"HSE06": -0.02, "r²SCAN": -0.02, "PBEsol": -0.01}, "parts_of_PBEsol's_shift_eV": {"initial_state": -0.01, "final_state": 0.0}}, {"atom": "O43", "place": "4.3 Å into the amorphous HfO₂ from interface 2", "bonds_angstrom": {"Hf21": 2.078, "Hf20": 2.123, "Hf1": 2.334, "Hf6": 2.475}, "iao_charge": -0.8, "O 1s shift, eV": {"HSE06": -0.06, "r²SCAN": -0.08, "PBEsol": -0.06}, "parts_of_PBEsol's_shift_eV": {"initial_state": -0.05, "final_state": -0.01}}], "with_the_defect": [{"charge": "+2", "net_spin_moment_mu_B": 0, "Fermi levels at which our DFT code's HSE06 has it lowest of the charges that stayed at the defect, in eV over the valence edge of amorphous HfO₂ where that layer comes nearest, in a gap of 5.55 eV": [0.0, 3.84], "place": "5.1 Å into the amorphous HfO₂ from interface 2", "new_bonds_angstrom": {"Hf3–O199": 2.29, "Hf9–O249": 2.79, "Hf21–O51": 2.11, "Hf37–O219": 2.44, "O115–Al126": 2.23}, "broken_bonds_angstrom": {"Hf2–O50": 2.92, "Hf6–O43": 2.86}, "atoms_with_a_hole": [{"atom": "Hf7", "which": "2.7 Å from the defect's centre", "place": "3.3 Å into the amorphous HfO₂ from interface 2", "bonds_angstrom": {"O102": 1.997, "O84": 2.072, "O249": 2.083, "O109": 2.102, "O207": 2.154, "O193": 2.227}, "iao_charge": 1.53, "Hf 4f shift, eV": {"HSE06": 0.58, "r²SCAN": 0.55, "PBEsol": 0.48}, "parts_of_PBEsol's_shift_eV": {"initial_state": 0.45, "final_state": 0.03}, "change_eV": {"HSE06": 0.3, "r²SCAN": 0.28, "PBEsol": 0.25}, "parts_of_PBEsol's_change_eV": {"initial_state": 0.23, "final_state": 0.02}}, {"atom": "O51", "which": "4.6 Å from the defect's centre", "place": "5.9 Å into the amorphous HfO₂ from interface 2", "bonds_angstrom": {"Hf21": 2.112, "Hf31": 2.152, "Hf14": 2.199, "Hf36": 2.827}, "iao_charge": -0.81, "O 1s shift, eV": {"HSE06": 0.01, "r²SCAN": -0.02, "PBEsol": -0.02}, "parts_of_PBEsol's_shift_eV": {"initial_state": 0.1, "final_state": -0.12}, "change_eV": {"HSE06": 0.37, "r²SCAN": 0.35, "PBEsol": 0.32}, "parts_of_PBEsol's_change_eV": {"initial_state": 0.44, "final_state": -0.12}}, {"atom": "Hf1", "which": "2.4 Å from the defect's centre", "place": "3.5 Å into the amorphous HfO₂ from interface 2", "bonds_angstrom": {"O105": 1.947, "O97": 2.036, "O57": 2.039, "O102": 2.173, "O43": 2.271, "O42": 2.291}, "iao_charge": 1.57, "Hf 4f shift, eV": {"HSE06": 0.49, "r²SCAN": 0.45, "PBEsol": 0.44}, "parts_of_PBEsol's_shift_eV": {"initial_state": 0.43, "final_state": 0.01}, "change_eV": {"HSE06": 0.5, "r²SCAN": 0.47, "PBEsol": 0.46}, "parts_of_PBEsol's_change_eV": {"initial_state": 0.44, "final_state": 0.02}}, {"atom": "O43", "which": "2.4 Å from the defect's centre", "place": "4.4 Å into the amorphous HfO₂ from interface 2", "bonds_angstrom": {"Hf20": 2.079, "Hf21": 2.17, "Hf1": 2.271}, "bond_angles_degrees": [91, 125, 131], "iao_charge": -0.81, "O 1s shift, eV": {"HSE06": 0.38, "r²SCAN": 0.34, "PBEsol": 0.29}, "parts_of_PBEsol's_shift_eV": {"initial_state": 0.41, "final_state": -0.12}, "change_eV": {"HSE06": 0.43, "r²SCAN": 0.42, "PBEsol": 0.36}, "parts_of_PBEsol's_change_eV": {"initial_state": 0.46, "final_state": -0.1}}], "near_atoms_angstrom": {"Hf1": [-1.18, 1.23, -1.66], "O43": [0.71, 2.13, -0.79], "O102": [0.5, 0.09, -2.44], "O246": [-2.11, -1.22, 0.96], "O249": [0.24, -2.65, -0.22], "Hf4": [-0.95, -0.43, 2.5], "Hf7": [1.16, -1.69, -1.82], "O234": [1.59, 1.42, 1.76], "Hf21": [2.52, 1.21, -0.03], "O84": [2.61, -0.82, -0.61], "O250": [1.13, -0.83, 2.52], "O97": [-2.87, 0.31, -0.99], "O77": [-2.03, 1.22, 1.99], "O57": [-1.92, 2.78, -0.56], "O54": [-0.66, -2.58, 2.67], "O42": [-2.1, -0.2, -3.19], "Hf33": [-3.76, 0.1, 0.94], "O51": [3.4, 2.97, 0.74]}, "PBEsol's initial-state changes of the near atoms' lines, with no hole, eV": {"Hf1 4f": 0.44, "O43 1s": 0.46, "O102 1s": 0.4, "O246 1s": 0.46, "O249 1s": 0.42, "Hf4 4f": 0.08, "Hf7 4f": 0.23, "O234 1s": 0.36, "Hf21 4f": 0.16, "O84 1s": 0.42, "O250 1s": 0.24, "O97 1s": 0.33, "O77 1s": 0.28, "O57 1s": 0.31, "O54 1s": 0.22, "O42 1s": 0.19, "Hf33 4f": 0.41}}, {"charge": "0", "net_spin_moment_mu_B": 0, "Fermi levels at which our DFT code's HSE06 has it lowest of the charges that stayed at the defect, in eV over the valence edge of amorphous HfO₂ where that layer comes nearest, in a gap of 5.55 eV": [3.86, 4.87], "place": "5.1 Å into the amorphous HfO₂ from interface 2", "atoms_with_a_hole": [{"atom": "Hf7", "which": "2.6 Å from the defect's centre", "place": "3.4 Å into the amorphous HfO₂ from interface 2", "bonds_angstrom": {"O84": 2.046, "O102": 2.047, "O249": 2.073, "O207": 2.173, "O193": 2.195, "O109": 2.259}, "iao_charge": 1.36, "Hf 4f shift, eV": {"HSE06": -0.42, "r²SCAN": -0.41, "PBEsol": -0.35}, "parts_of_PBEsol's_shift_eV": {"initial_state": 0.03, "final_state": -0.38}, "change_eV": {"HSE06": -0.71, "r²SCAN": -0.68, "PBEsol": -0.58}, "parts_of_PBEsol's_change_eV": {"initial_state": -0.19, "final_state": -0.39}, "size_check_eV": -0.01}, {"atom": "O51", "which": "5.1 Å from the defect's centre", "place": "5.8 Å into the amorphous HfO₂ from interface 1", "bonds_angstrom": {"Hf31": 2.051, "Hf14": 2.117, "Hf36": 2.144}, "bond_angles_degrees": [100, 108, 109], "iao_charge": -0.79, "O 1s shift, eV": {"HSE06": -0.4, "r²SCAN": -0.42, "PBEsol": -0.38}, "parts_of_PBEsol's_shift_eV": {"initial_state": -0.36, "final_state": -0.02}, "change_eV": {"HSE06": -0.04, "r²SCAN": -0.04, "PBEsol": -0.04}, "parts_of_PBEsol's_change_eV": {"initial_state": -0.02, "final_state": -0.02}, "size_check_eV": 0.02}, {"atom": "Hf1", "which": "2.2 Å from the defect's centre", "place": "3.6 Å into the amorphous HfO₂ from interface 2", "bonds_angstrom": {"O57": 2.021, "O97": 2.039, "O105": 2.041, "O102": 2.211, "O43": 2.279, "O42": 2.414}, "iao_charge": 1.37, "Hf 4f shift, eV": {"HSE06": -0.49, "r²SCAN": -0.47, "PBEsol": -0.37}, "parts_of_PBEsol's_shift_eV": {"initial_state": -0.04, "final_state": -0.33}, "change_eV": {"HSE06": -0.47, "r²SCAN": -0.45, "PBEsol": -0.35}, "parts_of_PBEsol's_change_eV": {"initial_state": -0.02, "final_state": -0.33}, "size_check_eV": 0.0}, {"atom": "O43", "which": "2.6 Å from the defect's centre", "place": "4.3 Å into the amorphous HfO₂ from interface 2", "bonds_angstrom": {"Hf21": 2.063, "Hf20": 2.163, "Hf1": 2.279, "Hf6": 2.5}, "iao_charge": -0.79, "O 1s shift, eV": {"HSE06": -0.06, "r²SCAN": -0.08, "PBEsol": -0.04}, "parts_of_PBEsol's_shift_eV": {"initial_state": 0.08, "final_state": -0.12}, "change_eV": {"HSE06": 0.0, "r²SCAN": 0.0, "PBEsol": 0.03}, "parts_of_PBEsol's_change_eV": {"initial_state": 0.12, "final_state": -0.09}, "size_check_eV": 0.0}], "near_atoms_angstrom": {"Hf21": [1.96, 0.95, -0.09], "Hf1": [-1.14, 1.09, -1.52], "Hf4": [-0.82, -0.34, 2.17], "O43": [0.62, 2.35, -0.81], "Hf7": [0.95, -1.63, -1.78], "O102": [0.57, 0.2, -2.6], "O250": [1.26, -0.74, 2.32], "O246": [-2.23, -1.28, 0.96], "O84": [2.55, -0.98, -0.68], "O249": [-0.06, -2.8, -0.39], "O234": [1.66, 1.61, 1.76], "O77": [-2.08, 1.25, 1.9], "O97": [-2.93, 0.25, -1.01], "O57": [-1.93, 2.67, -0.54], "O54": [-0.56, -2.47, 2.58], "O42": [-2.07, -0.41, -3.17], "Hf26": [-1.78, -3.28, 0.88], "O51": [3.62, 3.52, 0.99]}, "PBEsol's initial-state changes of the near atoms' lines, with no hole, eV": {"Hf21 4f": -0.22, "Hf1 4f": -0.02, "Hf4 4f": -0.08, "O43 1s": 0.12, "Hf7 4f": -0.19, "O102 1s": 0.01, "O250 1s": 0.13, "O246 1s": 0.06, "O84 1s": 0.05, "O249 1s": 0.02, "O234 1s": 0.06, "O77 1s": 0.02, "O97 1s": 0.0, "O57 1s": 0.0, "O54 1s": 0.0, "O42 1s": -0.02, "Hf26 4f": 0.02}}, {"charge": "−2", "net_spin_moment_mu_B": 2, "hirshfeld_spins_in_dft's_HSE06": {"Hf1": 0.49, "Hf4": 0.25, "Hf7": 0.53, "Hf21": 0.2}, "Fermi levels at which our DFT code's HSE06 has it lowest of the charges that stayed at the defect, in eV over the valence edge of amorphous HfO₂ where that layer comes nearest, in a gap of 5.55 eV": [5.19, 5.55], "place": "5.1 Å into the amorphous HfO₂ from interface 2", "new_bonds_angstrom": {"Hf9–O249": 2.47, "Hf32–O102": 2.8, "Hf38–O87": 2.51}, "broken_bonds_angstrom": {"Hf38–O46": 2.96, "Hf38–O120": 3.24, "Al144–O202": 2.99}, "atoms_with_a_hole": [{"atom": "Hf7", "which": "2.5 Å from the defect's centre", "place": "3.5 Å into the amorphous HfO₂ from interface 2", "bonds_angstrom": {"O84": 2.073, "O102": 2.1, "O249": 2.225, "O193": 2.231, "O207": 2.272, "O109": 2.366}, "iao_charge": 1.12, "Hf 4f shift, eV": {"HSE06": -1.91, "r²SCAN": -1.77, "PBEsol": -1.46}, "parts_of_PBEsol's_shift_eV": {"initial_state": -0.66, "final_state": -0.8}, "change_eV": {"HSE06": -2.19, "r²SCAN": -2.04, "PBEsol": -1.69}, "parts_of_PBEsol's_change_eV": {"initial_state": -0.88, "final_state": -0.81}}, {"atom": "O51", "which": "5.1 Å from the defect's centre", "place": "5.8 Å into the amorphous HfO₂ from interface 1", "bonds_angstrom": {"Hf31": 2.035, "Hf14": 2.13, "Hf36": 2.164}, "bond_angles_degrees": [100, 107, 108], "iao_charge": -0.79, "O 1s shift, eV": {"HSE06": -0.71, "r²SCAN": -0.71, "PBEsol": -0.65}, "parts_of_PBEsol's_shift_eV": {"initial_state": -0.61, "final_state": -0.04}, "change_eV": {"HSE06": -0.35, "r²SCAN": -0.34, "PBEsol": -0.31}, "parts_of_PBEsol's_change_eV": {"initial_state": -0.27, "final_state": -0.04}}, {"atom": "Hf1", "which": "1.9 Å from the defect's centre", "place": "3.8 Å into the amorphous HfO₂ from interface 2", "bonds_angstrom": {"O97": 2.103, "O57": 2.138, "O102": 2.167, "O105": 2.212, "O43": 2.215, "O42": 2.57}, "iao_charge": 1.11}, {"atom": "O43", "which": "2.6 Å from the defect's centre", "place": "4.3 Å into the amorphous HfO₂ from interface 2", "bonds_angstrom": {"Hf21": 2.063, "Hf20": 2.13, "Hf1": 2.215, "Hf6": 2.51}, "iao_charge": -0.77, "O 1s shift, eV": {"HSE06": -0.42, "r²SCAN": -0.42, "PBEsol": -0.33}, "parts_of_PBEsol's_shift_eV": {"initial_state": -0.19, "final_state": -0.14}, "change_eV": {"HSE06": -0.37, "r²SCAN": -0.33, "PBEsol": -0.26}, "parts_of_PBEsol's_change_eV": {"initial_state": -0.14, "final_state": -0.12}}], "near_atoms_angstrom": {"Hf1": [-0.95, 0.95, -1.4], "Hf21": [1.96, 0.95, -0.05], "Hf4": [-0.76, -0.23, 2.07], "Hf7": [0.91, -1.52, -1.7], "O43": [0.66, 2.35, -0.83], "O250": [1.3, -0.69, 2.16], "O249": [0.28, -2.7, 0.08], "O246": [-2.19, -1.24, 1.01], "O102": [0.49, 0.2, -2.83], "O84": [2.64, -0.92, -0.71], "O234": [1.69, 1.64, 1.84], "O97": [-2.91, 0.27, -1.0], "O77": [-2.14, 1.3, 1.96], "O57": [-1.88, 2.64, -0.47], "O54": [-0.57, -2.38, 2.68], "Hf26": [-1.69, -3.23, 0.95], "Hf9": [1.44, -2.7, 2.25], "O51": [3.64, 3.51, 0.96]}, "PBEsol's initial-state changes of the near atoms' lines, with no hole, eV": {"Hf1 4f": -0.82, "Hf21 4f": -0.83, "Hf4 4f": -0.5, "Hf7 4f": -0.88, "O43 1s": -0.14, "O250 1s": -0.09, "O249 1s": 0.01, "O246 1s": -0.08, "O102 1s": -0.38, "O84 1s": -0.29, "O234 1s": -0.27, "O97 1s": -0.33, "O77 1s": -0.24, "O57 1s": -0.48, "O54 1s": -0.31, "Hf26 4f": -0.12, "Hf9 4f": -0.13}}], "agreement_of_the_functionals_on_the_changes": {"margin": 0.1, "all methods": {"on_each_atom's_sign": {"agree": 9, "disagree": 0, "too_close_to_tell": 2}, "on_each_pair's_order": {"agree": 48, "disagree": 0, "too_close_to_tell": 7}}, "r²SCAN against HSE06": {"on_each_atom's_sign": {"agree": 9, "disagree": 0, "too_close_to_tell": 2}, "on_each_pair's_order": {"agree": 49, "disagree": 0, "too_close_to_tell": 6}, "mean_difference": 0.0155, "mean_absolute_difference_as_percent_of_the_mean_size": 5.8, "mean_absolute_difference_in_changes_between_atoms_as_percent_of_their_mean_size": 6.1}, "PBEsol against HSE06": {"on_each_atom's_sign": {"agree": 9, "disagree": 0, "too_close_to_tell": 2}, "on_each_pair's_order": {"agree": 48, "disagree": 0, "too_close_to_tell": 7}, "mean_difference": 0.0655, "mean_absolute_difference_as_percent_of_the_mean_size": 19.9, "mean_absolute_difference_in_changes_between_atoms_as_percent_of_their_mean_size": 19.9}}, "median minutes for one hole on 32 CPUs, with each functional starting from the last one's orbitals": {"PBEsol": 4.4, "r²SCAN": 4.5, "HSE06": 29.5}, "run_times": ["single points of the ground state in VASP, in PBEsol, then r²SCAN, then HSE06, 4 runs (249 to 250 atoms): 2,597 to 6,196 s each on 32 vCPUs (AMD EPYC, Intel Xeon).", "single points with a core hole in VASP, in PBEsol, then r²SCAN, then HSE06, 24 runs (249 to 250 atoms): 1,588 to 7,978 s each on 32 vCPUs (AMD EPYC, Intel Xeon).", "single points with a core hole in VASP, in PBEsol, then r²SCAN, 4 runs (249 atoms): 328 to 915 s each on 32 vCPUs (AMD EPYC, Intel Xeon)."]}